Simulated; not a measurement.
{"formula": "CdInPS", "space_group": "R3m", "property": "point defect", "of": {"defect": "Cd on In's site"}, "method": {"name": "r²SCAN+rVV10 supercell at one k-point, searched from several starting structures in PBEsol, corrected for its size, and set against HSE06's band edges", "program": "VASP 6.6.1, with our DFT code for the band edges and the permittivity, and pydefect 0.10.1 for the correction"}, "notes": ["Charges from +1 to −1 were calculated, in a supercell of 48 atoms whose images lie 11.0 Å apart. There, at one mean-value k-point, away from Γ, VASP relaxed ten defect structures with PBEsol, and then, with r²SCAN+rVV10, the best at each charge that the defect held. A relaxation stops, often at its first step in the second functional, once it is predicted to gain under 4 meV more in the first or 8 meV in the second, and that gain is counted. One that runs out of steps may have up to 50 meV left. The size correction (after Kumagai and Oba) uses a static permittivity of 10.6 to 10.8 by axis.", "Only the nearest neighbours are listed, so longer bonds may be left out.", "The remaining notes are on the crystal's structure and ground state.", "The gap in r²SCAN+rVV10 is typically 20 to 30% too narrow, by our tests."], "caution": "Some of these results are doubtful; see the notes after them.", "values": {"host_band_gap_eV": 1.58, "stable_charges": [0, -1], "transition_levels": [{"charges": "0/-1", "above_valence_band_eV": 0.06, "below_conduction_band_eV": 1.52, "kind": "shallow acceptor"}], "formation_energy_with_fermi_level_at_valence_band_top_eV": {"0": 1.36, "-1": 1.42}, "formation_energy_with_fermi_level_in_mid_gap_eV": 0.63, "growth_for_these_energies": {"favours_the_defect": "most", "chemical_potentials_from_elements_at_0_K_eV": {"Cd": -0.04, "In": -0.46}, "in_equilibrium_with": ["the phases into which the crystal would decompose, in its place", "solid InP from the Materials Project", "solid CdP₂ from the Materials Project", "solid Cd₃P₂ from the Materials Project"]}, "opposite_growth": {"chemical_potentials_from_elements_at_0_K_eV": {"Cd": -0.16, "In": 0.0}, "in_equilibrium_with": ["the phases into which the crystal would decompose, in its place", "solid CdS from the Materials Project", "solid InS from the Materials Project"], "adds_to_formation_energy_eV": 0.58}}, "structure": {"cell": {"a": 4.148, "c": 20.371}, "sites": [["Cd", "3a", 0, 0, 0], ["In", "3a", 0, 0, 0.4966], ["P", "3a", 0, 0, 0.1242], ["S", "3a", 0, 0, 0.6208]], "relaxed_in": "r²SCAN+rVV10", "starting_structure": "a calculated one, made by putting other elements into a structure from the Materials Project or the Crystallography Open Database and relaxing it with the learned potential PET-OMat"}, "ground_state": {"method": "r²SCAN+rVV10", "program": "our DFT code", "energy_above_hull_meV_per_atom": 12, "magnetic_order": "none"}, "notes_on_the_results": {"notes": ["Aligned by the mean electrostatic potential, HSE06's valence-band top lies 0.25 eV below r²SCAN+rVV10's, and its conduction-band bottom 0.19 eV above r²SCAN+rVV10's, whose gap is 1.14 eV with the supercell's settings. Unless it is said below, a deep level stays put while those edges move, so its depth changes by that edge's shift.", "The level (0/−1) is shallow: no deeper state of its hole was found by a search that began in PBEsol, and a hydrogen-like model with a calculated band mass of 0.47 free-electron masses binds it by roughly 0.056 eV.", "At a charge of −1, it has 3 P at 2.53 Å and 1 S at 2.57 Å, where In had 3 P at 2.52 Å and 1 S at 2.53 Å.", "These energies put the crystal 12 meV per atom above its competing phases of other formulas, which is within the functional's error, so it is taken as level with them, which narrows the chemical potentials' range or fixes them.", "With the Fermi level at the valence-band top, the formation energy is 2.64 eV at a charge of +1. By these runs that charge is never stable, and in a larger cell the defect may not keep it.", "With the Fermi level less than 0.16 eV below the conduction-band bottom its energy is below zero, so it would form until it had pushed the Fermi level back."], "on_the_method": {"known_error": "This sort of defect wasn't checked systematically, but donors' levels deeper than 0.1 eV were 0.4 eV from measured ones on average, and anion vacancies' 0.6 eV; formation energies were 0.5 eV off for Schottky and Frenkel pairs, nearly all in halides, and a like calculation of neutral oxygen vacancies was 0.8 eV off."}}, "run_times": {"this_property": ["Our DFT code, r²SCAN single point, 2 runs (4 atoms): 5 s (108 k-points) and 9 s (392 k-points) on 4 vCPUs (AMD EPYC).", "Our DFT code, r²SCAN single point with band energies, 2 runs (4 atoms, 108 k-points): 5 s (bands at 3 k-points) and 8 s (bands at 68 k-points) on 4 vCPUs (AMD EPYC).", "Our DFT code, HSE06 single point (4 atoms, 196 k-points): 12 s on 16 vCPUs (AMD EPYC).", "Our DFT code, r²SCAN single point with band energies (4 atoms, 196 k-points, bands at 4 k-points): 5 s on 4 vCPUs (AMD EPYC 9R45).", "Our DFT code, r²SCAN DFPT Γ-point phonons, permittivity and Born charges with their ground state (4 atoms, 256 k-points, 864-point k-mesh for the density and further k-points of its own for the field's response): 62 s on 4 vCPUs (Intel Xeon 6975P-C).", "pydefect, finite-size charge corrections, 9 runs: 2 to 4 s each on 4 vCPUs (AMD EPYC), summing to 25 s.", "Its runs, timed or not, include those on the perfect crystal, and any on an element, but not those behind its hull of competing phases."]}}